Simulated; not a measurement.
{"formula": "SbTeI", "space_group": "C2/m", "property": "relaxed structure and ground state", "method": {"name": "AM05", "program": "VASP 6.6.1", "in_general": "The crystal is relaxed with density functional theory in VASP, a plane-wave PAW code, using AM05, a GGA functional, with spin. DFT starts from a learned potential's guess (PET-MAD or PET-OMat) where that lies near the starting structure, and from the starting structure too where the guess goes far. A few collinear magnetic orders are tried wherever a moment survives, and the relaxation keeps the starting symmetry unless such an order lowers it. All this is at 0 K, for perfectly ordered crystals, without zero-point energy, spin–orbit coupling, a Hubbard U or long-range dispersion forces. VASP gives the energies, forces and stresses, and our own optimiser moves the atoms and the cell, with the stress corrected for the finite cutoff.", "caveats": ["Spin–orbit coupling, which is left out, may narrow this gap. In our tests on 207 iodides, pooled over methods from PBE and r²SCAN to hybrids and G₀W₀, it took 0.2 eV off the gap in the median, and up to 0.5.", "It is sometimes given in P-1, a subgroup of this structure's C2/m."]}, "structure": {"cell": {"a": 15.479, "b": 4.229, "c": 9.839, "beta": 133.12}, "sites": [["Sb", "4i", 0.1299, 0, 0.2514], ["Te", "4i", 0.1894, 0, 0.5956], ["I", "4i", 0.4349, 0, 0.1319]], "relaxed_in": "AM05", "starting_structure": "a measured one from the Crystallography Open Database", "before_relaxation": {"space_group": "C2/m", "cell": {"a": 13.676, "b": 4.228, "c": 9.194, "beta": 128.59}, "sites": [["Sb", "4i", 0.1342, 0, 0.2534], ["Te", "4i", 0.174, 0, 0.5944], ["I", "4i", 0.4184, 0, 0.1365]]}}, "values": {"volume_Å3_per_atom": 39.17, "density_g_per_cm3": 5.32, "formation_energy_eV_per_atom": -0.216, "band_gap_eV": 0.88, "least_direct_gap_eV": 1.14, "magnetic_order": "none"}, "measured": ["Measured at an unlisted temperature: a = 13.676 Å, b = 4.228 Å, c = 9.194 Å and β = 128.59° (Ibanez et al., Journal of Solid State Chemistry, 1983; COD 1008205). The relaxed volume is 13.1% larger. In the measured cell, the relaxed fractional coordinates put every atom within 0.26 Å of its measured place."], "notes_on_the_results": {"notes": ["Relaxed SbTeI: space group C2/m, 6 atoms in the primitive cell, 39.17 Å³ per atom, 5.32 g/cm³", "Neighbours: Sb has 3 Te (1 at 2.84 and 2 at 2.97 Å), 4 I (2 at 3.18 and 2 at 3.81 Å) and 1 Sb at 3.67 Å. Te has 3 Sb (1 at 2.84 and 2 at 2.97 Å). I has 4 Sb (2 at 3.18 and 2 at 3.81 Å, the nearest two 83° apart).", "The strongest bonds, judged by their lengths, form chains, and the shortest contact between those is Sb–Sb at 3.67 Å.", "Formation energy: −0.216 eV per atom, from rhombohedral Sb (space group R-3m), trigonal Te (space group P3_121) and solid I₂ (space group Cmce).", "Magnetism: no moments survive from a start with parallel spins.", "Band gap (AM05): 0.88 eV, indirect, from a point near k = (0.07, 0.1, −0.01) to the zone-boundary point k = (0, 0, 0.5). The least direct gap is 1.14 eV, at the zone-boundary point k = (1, 0, −0.5). Spin–orbit coupling, which is left out, may narrow this gap. In our tests on 207 iodides, pooled over methods from PBE and r²SCAN to hybrids and G₀W₀, it took 0.2 eV off the gap in the median, and up to 0.5. Here k is in the reciprocal axes of the conventional cell."]}, "run_times": {"this_calculation": ["VASP, AM05 single point (6 atoms, 24 k-points, spin-polarised, light settings): 54 s on 16 vCPUs (AMD EPYC).", "The learned potential PET-OMat, finite-difference Hessian to precondition DFT's relaxation, 2 runs (6 atoms): 8 s each on 4 vCPUs (AMD EPYC).", "VASP, AM05 relaxation, 2 runs (6 atoms): 3.0 min (48 k-points, 8 steps) and 3.5 min (81 k-points, 5 steps) on 16 vCPUs.", "VASP, AM05 single point with band energies (6 atoms, 40 k-points, bands at 153 k-points): 76 s on 16 vCPUs (Intel Xeon).", "Together these used 2.3 vCPU-hours."]}}